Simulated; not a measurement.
{"reaction": "TaCl4(OSiH3) → TaCl4 + OSiH3", "what": "Loss of OSiH3 from tetrachloro(siloxo)tantalum as a radical, in the gas", "ligands": {"OSiH3": "siloxo"}, "about": "Each species is calculated as one uncharged molecule in vacuum, in its lowest form found, whatever its form in a real solid, liquid or vapour. Molecules are chosen to fill series, and some have never been made.", "series": ["Loss of X from TaCl4X as a radical, in the gas"], "method": {"program": "The DFT code, in Gaussian basis sets, with all electrons and scalar relativity (X2C).", "structures": "Shapes, conformers and spins were searched with the learned potential OrbMol-v2. The lowest few of each spin were then relaxed in PBE0-D3(BJ), which also gave the harmonic vibrations. That used x2c-TZVPPall on C and H, and the energies' basis on other atoms.", "energies": "Single points on those structures, each with a search for lower electronic states, in x2c-TZVPPall (quadruple zeta from K on) with added diffuse functions, and with no counterpoise correction. Open shells are unrestricted, and so is a singlet where that lowers it. Each species has the spin that is lowest in ωB97M-V, which is the main method. ωB97M(2) is a double hybrid. Its second-order term can fail badly for a partly filled d shell, above all in the first row.", "CCSD(T)": "On restricted Hartree–Fock orbitals, in x2c-TZVPPall, plus MP2's change on going to x2c-QZVPPall with added diffuse functions. Hf to Hg instead have cc-pwCVTZ-PP and cc-pwCVQZ-PP, with core potentials. The valence is correlated, with any shells just under it, and the rest is frozen. It isn't extrapolated to a complete basis.", "thermal_terms": "An ideal gas at 1 bar, of rigid rotors with PBE0-D3(BJ)'s unscaled harmonic vibrations. The entropy of modes under about 100 cm⁻¹ is damped by Grimme's formula. Only one conformer counts, so entropies and free energies of floppy molecules are rough. All the methods share these terms, and the spin–orbit shift.", "charges_and_bond_orders": "Intrinsic charges and spin populations come from the DFT code's own form of intrinsic atomic orbitals, and bond orders are Wiberg–Mayer indices in similar orbitals.", "spin_orbit_coupling": "Its shift is that of self-consistent two-component PBE0, in a triple-zeta basis with spin–orbit core potentials on heavy atoms. A light degenerate radical has its first-order lowering instead, and a free F, Cl or Br atom has its hydride's shift plus that lowering (an atom's from the DFT code's built-in PBE atom)."}, "check_against_measurements": "This reaction counts as unchecked, as the check had too few cases like it. On 30 measured transition metals' bond enthalpies (nearly all to F, Cl or methyl, and none of them to Zr or Hf), ωB97M-V is off by a mean of 18 kJ/mol (4.8%), and passes the marks that were set beforehand.", "check_of_the_search": "Of 139 random reactions that were searched again, with 2.5 times the effort and other random starts, 0 of 263 species and 2 of 32 saddles came out over 4 kJ/mol lower. The largest fall in a barrier was 41 kJ/mol (13%). The reaction enthalpies moved by a mean of 0.1 kJ/mol (0.04%). That leaves out 1 whose repeat hadn't ended.", "products_less_reactants": {"enthalpy_at_298_K_kJ_per_mol": {"ωB97M-V": 438.3, "PBE0-D3(BJ)": 435.7, "r²SCAN-D4": 440.2, "ωB97M(2)": 456.6, "CCSD(T)": 460.8}, "agreement": "The 5 values agree on its sign. They span 25 kJ/mol, or 6% of ωB97M-V's.", "its_parts_kJ_per_mol": {"ωB97M-V electronic energy": 451.6, "spin–orbit shift": -3.6, "PBE0-D3(BJ) zero-point energy": -10.8, "heating to 298 K": 1.1}, "PBE0-D3(BJ)_entropy_at_298_K_J_per_mol_K": 170, "ωB97M-V_Gibbs_energy_at_1_bar_kJ_per_mol": {"298 K": 388, "500 K": 351, "700 K": 315}, "D3(BJ)_dispersion's_part_of_PBE0's_value_kJ_per_mol": 13.2}, "the_broken_bond_in_PBE0-D3(BJ)": {"ligand": "OSiH3", "distances_Å": {"Ta–O": 1.831}, "bond_order": 1.14, "relaxed_force_constant_N_per_m": 470, "ligand's_intrinsic_charge_e": -0.21, "ligand's_Bader_charge_e": -0.49, "electronic_energy_to_part_the_unrelaxed_fragments_kJ_per_mol": 546, "their_relaxation_afterwards_kJ_per_mol": {"the rest": -93, "the ligand": -4}}, "ceilings_on_the_rate": {"method": "A rough ceiling, as no path was searched: the equilibrium constant, times the rate at which the two products would rejoin if every collision of hard spheres 5 Å across did so, and at most kT/h. A barrier to rejoining, a change of spin or the need to line up makes the real rate lower, perhaps by powers of ten. It's the forward rate alone, in the high-pressure limit, so a small molecule at a reactor's pressure can be far slower, and a surface far faster. The rates aren't checked against measurements, and an error of 10 kJ/mol changes one 8-fold at 300 °C. The methods share their entropies, whose error can be tenfold too, and isn't in the spread.", "200 °C": {"log10_of_the_rate_per_s": {"ωB97M-V": -29.5, "PBE0-D3(BJ)": -29.3, "r²SCAN-D4": -29.8, "ωB97M(2)": -31.6, "CCSD(T)": -32.0}, "spread_across_methods_in_powers_of_ten": 2.8, "in_ωB97M-V": {"set_by": "the products' parting", "ΔH_kJ_per_mol": 437, "log10_of_the_prefactor_of_exp(−ΔH/RT)_per_s": 18.7}}, "300 °C": {"log10_of_the_rate_per_s": {"ωB97M-V": -21.1, "PBE0-D3(BJ)": -20.8, "r²SCAN-D4": -21.3, "ωB97M(2)": -22.8, "CCSD(T)": -23.1}, "spread_across_methods_in_powers_of_ten": 2.3, "in_ωB97M-V": {"set_by": "the products' parting", "ΔH_kJ_per_mol": 435, "log10_of_the_prefactor_of_exp(−ΔH/RT)_per_s": 18.6}}, "400 °C": {"log10_of_the_rate_per_s": {"ωB97M-V": -15.1, "PBE0-D3(BJ)": -14.9, "r²SCAN-D4": -15.3, "ωB97M(2)": -16.6, "CCSD(T)": -16.9}, "spread_across_methods_in_powers_of_ten": 1.9, "in_ωB97M-V": {"set_by": "the products' parting", "ΔH_kJ_per_mol": 434, "log10_of_the_prefactor_of_exp(−ΔH/RT)_per_s": 18.5}}}, "species": [{"species": "TaCl4(OSiH3)", "name": "tetrachloro(siloxo)tantalum", "formula": "H3Cl4OSiTa", "spin": "singlet", "starts_relaxed": {"by the learned potential": 24, "by DFT, until clearly higher": 4}, "in_PBE0-D3(BJ)": {"bonds_to_the_centre": [{"ligand": "Cl", "count": 2, "distances_Å": {"Ta–Cl": 2.283}, "bond_order": 1.01, "relaxed_force_constant_N_per_m": 236, "ligand's_intrinsic_charge_e": -0.28}, {"ligand": "Cl", "count": 1, "distances_Å": {"Ta–Cl": 2.334}, "bond_order": 0.89, "relaxed_force_constant_N_per_m": 208, "ligand's_intrinsic_charge_e": -0.35}, {"ligand": "Cl", "count": 1, "distances_Å": {"Ta–Cl": 2.324}, "bond_order": 0.91, "relaxed_force_constant_N_per_m": 218, "ligand's_intrinsic_charge_e": -0.33}, {"ligand": "OSiH3", "count": 1, "distances_Å": {"Ta–O": 1.831}, "bond_order": 1.14, "relaxed_force_constant_N_per_m": 470, "ligand's_intrinsic_charge_e": -0.21}], "angles_degrees": {"Cl–Ta–Cl": [89, 125, 177], "Cl–Ta–O": [91, 92, 117]}, "centre's_charge_e": {"intrinsic": 1.46, "Bader": 2.73}, "dipole_moment_D": 2.75, "highest_filled_level_eV": -8.75, "orbital_gap_eV": 5.41, "zero_point_energy_kJ_per_mol": 90.8, "entropy_at_298_K_J_per_mol_K": 464, "strongest_harmonic_infrared_bands_[cm⁻¹,km/mol]": [[361, 171], [400, 142], [924, 802], [1042, 312], [2262, 156]], "atoms_Å": "Ta 0.000 0.000 0.000; Cl 2.102 -0.891 0.022; Cl -0.701 -1.791 -1.323; Cl -1.659 -0.500 1.487; Cl 0.728 1.696 1.413; Si -0.883 1.771 -2.823; O -0.398 1.181 -1.341; H -1.173 0.609 -3.691; H 0.229 2.584 -3.359; H -2.090 2.595 -2.599"}}, {"species": "TaCl4", "name": "tantalum tetrachloride", "formula": "Cl4Ta", "spin": "doublet", "⟨S²⟩_in_ωB97M-V": 0.752, "starts_relaxed": {"by the learned potential": 16, "by DFT, until clearly higher": 5}, "in_PBE0-D3(BJ)": {"bonds_to_the_centre": [{"ligand": "Cl", "count": 4, "distances_Å": {"Ta–Cl": 2.266}, "bond_order": 1.06, "relaxed_force_constant_N_per_m": 278, "ligand's_intrinsic_charge_e": -0.29}], "angles_degrees": {"Cl–Ta–Cl": [103, 124]}, "centre's_charge_e": {"intrinsic": 1.15, "Bader": 2.23}, "centre's_intrinsic_spin_population": 0.91, "dipole_moment_D": 0.0, "highest_filled_level_eV": -5.84, "orbital_gap_eV": 2.72, "zero_point_energy_kJ_per_mol": 12.6, "entropy_at_298_K_J_per_mol_K": 382, "strongest_harmonic_infrared_bands_[cm⁻¹,km/mol]": [[107, 7], [392, 58], [406, 204]], "atoms_Å": "Ta 0.000 0.000 0.000; Cl 0.661 -1.938 -0.971; Cl 1.082 1.975 -0.246; Cl 0.254 -0.437 2.209; Cl -1.998 0.399 -0.992"}}, {"species": "OSiH3", "name": "siloxyl radical", "formula": "H3OSi", "smiles": "[O][SiH3]", "spin": "doublet", "⟨S²⟩_in_ωB97M-V": 0.754}], "run_times": ["search over shapes, conformers and spins, with the learned potential OrbMol-v2, 3 runs (5 to 10 atoms): 13 to 55 s each on 4 vCPUs (AMD EPYC).", "PBE0-D3(BJ) relaxations and vibrations, in the DFT code (10 atoms): 785 s on 8 vCPUs (AMD EPYC).", "single points in four functionals, with PBE0's charges and bond orders, in the DFT code (10 atoms): 129 s on 8 vCPUs (AMD EPYC).", "PBE0-D3(BJ) relaxations and vibrations, in the DFT code, 2 runs (5 atoms): 57 to 1,761 s each on 4 vCPUs (AMD EPYC).", "single points in four functionals, with PBE0's charges and bond orders, in the DFT code, 2 runs (5 atoms): 24 to 140 s each on 4 vCPUs (AMD EPYC).", "PBE0 single points without and with spin–orbit coupling, in the DFT code, 3 runs (5 to 10 atoms): 15 to 47 s each on 4 vCPUs (AMD EPYC).", "CCSD(T) in a triple-zeta basis, and MP2 in a quadruple-zeta one, in the DFT code, 2 runs (5 to 10 atoms): 214 to 329 s each on 16 vCPUs (AMD EPYC).", "CCSD(T) in a triple-zeta basis, and MP2 in a quadruple-zeta one, in the DFT code (5 atoms): 19 s on 4 vCPUs (AMD EPYC).", "PBE0-D3(BJ) single points of the two unrelaxed fragments, in the DFT code (5 atoms): 29 s on 4 vCPUs (AMD EPYC)."]}